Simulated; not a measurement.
{"formula": "AgZn2GaSe4", "space_group": "I-42m", "property": "Bader charges", "method": {"name": "r²SCAN, with Bader's analysis of the density", "program": "our DFT code", "known_error": "In our tests on over 100 crystals, our DFT code's and VASP's mean charges of an element differed by 0.01 e in the median, and by about 0.3 e at most, in perchlorates, where our DFT code's match a calculation with all the electrons."}, "notes": ["A Bader charge is not an oxidation state: in a salt it's usually smaller, and in an alloy it also counts how the atoms share the space.", "Our own script averages the atoms' charges, and gives any maximum of the density on a bond between two like atoms of a non-metal or metalloid to those atoms.", "The remaining notes are on the crystal's structure and ground state.", "r²SCAN puts Cu's and Ag's filled d levels too high, so such a compound's gap is typically 0.6 to 1.1 eV too narrow, and can close."], "caution": "The crystal's structure or ground state is in some doubt; see the notes after the results.", "values": {"mean_charges_e": {"Ag": 0.31, "Zn": 0.84, "Ga": 1.1, "Se": -0.77}, "mean_basin_volumes_Å3": {"Ag": 23.1, "Zn": 14.9, "Ga": 14.6, "Se": 30.7}}, "structure": {"cell": {"a": 5.824, "c": 11.213}, "sites": [["Ag", "2a", 0, 0, 0], ["Zn", "4d", 0, 0.5, 0.25], ["Ga", "2b", 0, 0, 0.5], ["Se", "8i", 0.2346, 0.2346, 0.3707]], "relaxed_in": "r²SCAN", "starting_structure": "a calculated one from the Materials Project"}, "ground_state": {"method": "r²SCAN", "program": "our DFT code", "energy_above_hull_meV_per_atom": 9, "magnetic_order": "none"}, "notes_on_the_results": {"notes": ["The remaining notes are on the crystal's structure and ground state.", "Learned potentials relaxed some other structures of this formula and put them higher, and DFT didn't calculate them, so one may still be lower."]}, "run_times": {"this_property": ["Our DFT code, r²SCAN single point with Bader charges (8 atoms, 200 k-points): 8 s on 4 vCPUs (AMD EPYC)."]}}